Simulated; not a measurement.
{"series": "A free film of ZrO2 with faces that come from the fluorite cube's {111}, 5 layers of cations thick, at its crystal's own lattice, with 4 × (O replaced by 2 F) on each face of the cell", "what_changes": "the phase and its face", "about": "These values are gathered from the members' own records, and the series may have further members that aren't given here. A pair of members is compared in the methods that have both. The methods disagree on it if two put it in opposite orders, each by more than any stated margin, and it's otherwise too close to tell if one is within that margin. Signs are counted likewise. A percentage is null where the mean size is within the margin. Agreement between methods doesn't show that they're right.", "quantities": [{"quantity": "the mean surface energy of its two faces, against free HF and H2O at 0 K, in J/m²", "methods_and_checks": ["Single points, in VASP unless another code is named, on r²SCAN+rVV10 structures that the learned potential PET-MAD searched, at 0 K with static nuclei. One-shot HSE06 is HSE06's energy and levels on r²SCAN+rVV10's orbitals, without self-consistency. It hasn't been checked against measurements. A search with twice the effort, from another seed, found a lower form, by over 0.02 J/m², in 3 of 34 films with an ending or moved ions that keep their phase. The largest gain was 0.09 J/m², or 8% of their mean surface energy. The records give the forms so found, but a film with no such start may have missed as much."], "members": [{"member": "monoclinic (P2₁/c), (-111)", "r²SCAN+rVV10": -1.172, "r²SCAN": -1.277, "PBEsol": -1.023, "LDA": -1.262, "one-shot HSE06": -1.037}, {"member": "monoclinic (P2₁/c), (111)", "note": "It was cut through a plane of cations, which left at least one face grooved or stepped, with its outer plane only partly filled. Its layers here are equal groups of cations in order of their heights as cut, and one may span two planes. It lies on another cut of the crystal than the one that breaks the fewest bonds, on which it ended higher or left its phase. Like films may lie on either cut, and a difference between them can be mainly due to that. The bare film that its change counts from lies on another cut of the crystal, so that change includes rearranging the film from one cut to the other. Its cut leaves two unlike faces.", "r²SCAN+rVV10": -0.882, "r²SCAN": -1.056, "PBEsol": -0.835, "LDA": -0.888, "one-shot HSE06": -0.95}, {"member": "polar orthorhombic (Pca2₁), (111)", "note": "Its faces have over 11 μC/cm² of uncancelled charge."}, {"member": "tetragonal (P4₂/nmc), (101)", "note": "It was cut through a plane of cations, which left at least one face grooved or stepped, with its outer plane only partly filled. Its layers here are equal groups of cations in order of their heights as cut, and one may span two planes. It lies on another cut of the crystal than the one that breaks the fewest bonds, on which it ended higher or left its phase. Like films may lie on either cut, and a difference between them can be mainly due to that. The bare film that its change counts from lies on another cut of the crystal, so that change includes rearranging the film from one cut to the other.", "r²SCAN+rVV10": -1.143, "r²SCAN": -1.333, "PBEsol": -1.105, "LDA": -1.172, "one-shot HSE06": -1.239}], "agreement": {"margin": 0.02, "all methods": {"on_each_member's_sign": {"agree": 3, "disagree": 0}, "on_each_pair's_order": {"agree": 2, "disagree": 1}}, "r²SCAN against r²SCAN+rVV10": {"on_each_member's_sign": {"agree": 3, "disagree": 0}, "on_each_pair's_order": {"agree": 2, "disagree": 1}, "mean_difference": -0.156, "mean_absolute_difference_as_percent_of_the_mean_size": 14.7, "mean_absolute_difference_in_changes_between_members_as_percent_of_their_mean_size": 29.3}, "PBEsol against r²SCAN+rVV10": {"on_each_member's_sign": {"agree": 3, "disagree": 0}, "on_each_pair's_order": {"agree": 2, "disagree": 1}, "mean_difference": 0.078, "mean_absolute_difference_as_percent_of_the_mean_size": 7.3, "mean_absolute_difference_in_changes_between_members_as_percent_of_their_mean_size": 38.3}, "LDA against r²SCAN+rVV10": {"on_each_member's_sign": {"agree": 3, "disagree": 0}, "on_each_pair's_order": {"agree": 3, "disagree": 0}, "mean_difference": -0.0417, "mean_absolute_difference_as_percent_of_the_mean_size": 3.9, "mean_absolute_difference_in_changes_between_members_as_percent_of_their_mean_size": 29.0}, "one-shot HSE06 against r²SCAN+rVV10": {"on_each_member's_sign": {"agree": 3, "disagree": 0}, "on_each_pair's_order": {"agree": 2, "disagree": 1}, "mean_difference": -0.00967, "mean_absolute_difference_as_percent_of_the_mean_size": 9.4, "mean_absolute_difference_in_changes_between_members_as_percent_of_their_mean_size": 79.7}}}, {"quantity": "the film's energy over the compound's usual crystal, against free HF and H2O at 0 K, in meV per cation", "methods_and_checks": ["Single points, in VASP unless another code is named, on r²SCAN+rVV10 structures that the learned potential PET-MAD searched, at 0 K with static nuclei. One-shot HSE06 is HSE06's energy and levels on r²SCAN+rVV10's orbitals, without self-consistency. It hasn't been checked against measurements. A search with twice the effort, from another seed, found a lower form, by over 0.02 J/m², in 3 of 34 films with an ending or moved ions that keep their phase. The largest gain was 0.09 J/m², or 8% of their mean surface energy. The records give the forms so found, but a film with no such start may have missed as much."], "members": [{"member": "monoclinic (P2₁/c), (-111)", "r²SCAN+rVV10": -324.7, "r²SCAN": -353.7, "PBEsol": -283.3, "LDA": -349.4, "one-shot HSE06": -287.3}, {"member": "monoclinic (P2₁/c), (111)", "note": "It was cut through a plane of cations, which left at least one face grooved or stepped, with its outer plane only partly filled. Its layers here are equal groups of cations in order of their heights as cut, and one may span two planes. It lies on another cut of the crystal than the one that breaks the fewest bonds, on which it ended higher or left its phase. Like films may lie on either cut, and a difference between them can be mainly due to that. The bare film that its change counts from lies on another cut of the crystal, so that change includes rearranging the film from one cut to the other. Its cut leaves two unlike faces.", "r²SCAN+rVV10": -272.0, "r²SCAN": -325.6, "PBEsol": -257.5, "LDA": -273.8, "one-shot HSE06": -292.9}, {"member": "polar orthorhombic (Pca2₁), (111)", "note": "Its faces have over 11 μC/cm² of uncancelled charge.", "r²SCAN+rVV10": -263.7, "r²SCAN": -297.2, "PBEsol": -224.3, "LDA": -268.9, "one-shot HSE06": -242.5}, {"member": "tetragonal (P4₂/nmc), (101)", "note": "It was cut through a plane of cations, which left at least one face grooved or stepped, with its outer plane only partly filled. Its layers here are equal groups of cations in order of their heights as cut, and one may span two planes. It lies on another cut of the crystal than the one that breaks the fewest bonds, on which it ended higher or left its phase. Like films may lie on either cut, and a difference between them can be mainly due to that. The bare film that its change counts from lies on another cut of the crystal, so that change includes rearranging the film from one cut to the other.", "r²SCAN+rVV10": -263.6, "r²SCAN": -298.5, "PBEsol": -235.0, "LDA": -277.8, "one-shot HSE06": -255.0}], "agreement": {"margin": 3.0, "all methods": {"on_each_member's_sign": {"agree": 4, "disagree": 0}, "on_each_pair's_order": {"agree": 3, "disagree": 2, "too_close_to_tell": 1}}, "r²SCAN against r²SCAN+rVV10": {"on_each_member's_sign": {"agree": 4, "disagree": 0}, "on_each_pair's_order": {"agree": 5, "disagree": 0, "too_close_to_tell": 1}, "mean_difference": -37.8, "mean_absolute_difference_as_percent_of_the_mean_size": 13.4, "mean_absolute_difference_in_changes_between_members_as_percent_of_their_mean_size": 39.2}, "PBEsol against r²SCAN+rVV10": {"on_each_member's_sign": {"agree": 4, "disagree": 0}, "on_each_pair's_order": {"agree": 5, "disagree": 0, "too_close_to_tell": 1}, "mean_difference": 31.0, "mean_absolute_difference_as_percent_of_the_mean_size": 11.0, "mean_absolute_difference_in_changes_between_members_as_percent_of_their_mean_size": 47.8}, "LDA against r²SCAN+rVV10": {"on_each_member's_sign": {"agree": 4, "disagree": 0}, "on_each_pair's_order": {"agree": 4, "disagree": 1, "too_close_to_tell": 1}, "mean_difference": -11.5, "mean_absolute_difference_as_percent_of_the_mean_size": 4.1, "mean_absolute_difference_in_changes_between_members_as_percent_of_their_mean_size": 40.6}, "one-shot HSE06 against r²SCAN+rVV10": {"on_each_member's_sign": {"agree": 4, "disagree": 0}, "on_each_pair's_order": {"agree": 4, "disagree": 1, "too_close_to_tell": 1}, "mean_difference": 11.6, "mean_absolute_difference_as_percent_of_the_mean_size": 7.8, "mean_absolute_difference_in_changes_between_members_as_percent_of_their_mean_size": 97.9}}}, {"quantity": "the film's gap, in eV", "methods_and_checks": ["Single points, in VASP unless another code is named, on r²SCAN+rVV10 structures that the learned potential PET-MAD searched, at 0 K with static nuclei. One-shot HSE06 is HSE06's energy and levels on r²SCAN+rVV10's orbitals, without self-consistency. The crystals' ionisation energies in HSE06, one-shot or self-consistent, against 9 from photoemission on oxides and GaN: 7% off on average (our mark is 10%), and 3 are too large in size; the changes between them are 71% off (mark 50%), and 24 of 27 go the right way. This missed our marks. A search with twice the effort, from another seed, found a lower form, by over 0.02 J/m², in 3 of 34 films with an ending or moved ions that keep their phase. The largest gain was 0.09 J/m², or 8% of their mean surface energy. The records give the forms so found, but a film with no such start may have missed as much. One-shot gaps are wider than self-consistent ones by 10% in TiO2, 32% in CeO2, and within 5% of them in our other compounds that had both."], "members": [{"member": "monoclinic (P2₁/c), (-111)", "r²SCAN+rVV10": 4.28, "one-shot HSE06": 5.46}, {"member": "monoclinic (P2₁/c), (111)", "note": "It was cut through a plane of cations, which left at least one face grooved or stepped, with its outer plane only partly filled. Its layers here are equal groups of cations in order of their heights as cut, and one may span two planes. It lies on another cut of the crystal than the one that breaks the fewest bonds, on which it ended higher or left its phase. Like films may lie on either cut, and a difference between them can be mainly due to that. The bare film that its change counts from lies on another cut of the crystal, so that change includes rearranging the film from one cut to the other. Its cut leaves two unlike faces.", "r²SCAN+rVV10": 4.23, "one-shot HSE06": 5.42}, {"member": "polar orthorhombic (Pca2₁), (111)", "note": "Its faces have over 11 μC/cm² of uncancelled charge.", "r²SCAN+rVV10": 3.81, "one-shot HSE06": 5.05}, {"member": "tetragonal (P4₂/nmc), (101)", "note": "It was cut through a plane of cations, which left at least one face grooved or stepped, with its outer plane only partly filled. Its layers here are equal groups of cations in order of their heights as cut, and one may span two planes. It lies on another cut of the crystal than the one that breaks the fewest bonds, on which it ended higher or left its phase. Like films may lie on either cut, and a difference between them can be mainly due to that. The bare film that its change counts from lies on another cut of the crystal, so that change includes rearranging the film from one cut to the other.", "r²SCAN+rVV10": 4.81, "one-shot HSE06": 6.05}], "agreement": {"margin": 0.05, "one-shot HSE06 against r²SCAN+rVV10": {"on_each_member's_sign": {"agree": 4, "disagree": 0}, "on_each_pair's_order": {"agree": 5, "disagree": 0, "too_close_to_tell": 1}, "mean_difference": 1.21, "mean_absolute_difference_as_percent_of_the_mean_size": 28.3, "mean_absolute_difference_in_changes_between_members_as_percent_of_their_mean_size": 7.5}}}, {"quantity": "the crystal's ionisation energy through the film's faces, as their mean, in eV", "methods_and_checks": ["Single points, in VASP unless another code is named, on r²SCAN+rVV10 structures that the learned potential PET-MAD searched, at 0 K with static nuclei. One-shot HSE06 is HSE06's energy and levels on r²SCAN+rVV10's orbitals, without self-consistency. The crystals' ionisation energies in HSE06, one-shot or self-consistent, against 9 from photoemission on oxides and GaN: 7% off on average (our mark is 10%), and 3 are too large in size; the changes between them are 71% off (mark 50%), and 24 of 27 go the right way. This missed our marks. A search with twice the effort, from another seed, found a lower form, by over 0.02 J/m², in 3 of 34 films with an ending or moved ions that keep their phase. The largest gain was 0.09 J/m², or 8% of their mean surface energy. The records give the forms so found, but a film with no such start may have missed as much. One-shot gaps are wider than self-consistent ones by 10% in TiO2, 32% in CeO2, and within 5% of them in our other compounds that had both."], "members": [{"member": "monoclinic (P2₁/c), (-111)", "r²SCAN+rVV10": 9.52, "one-shot HSE06": 10.25}, {"member": "monoclinic (P2₁/c), (111)", "note": "It was cut through a plane of cations, which left at least one face grooved or stepped, with its outer plane only partly filled. Its layers here are equal groups of cations in order of their heights as cut, and one may span two planes. It lies on another cut of the crystal than the one that breaks the fewest bonds, on which it ended higher or left its phase. Like films may lie on either cut, and a difference between them can be mainly due to that. The bare film that its change counts from lies on another cut of the crystal, so that change includes rearranging the film from one cut to the other. Its cut leaves two unlike faces.", "r²SCAN+rVV10": 9.05, "one-shot HSE06": 9.78}, {"member": "polar orthorhombic (Pca2₁), (111)", "note": "Its faces have over 11 μC/cm² of uncancelled charge."}, {"member": "tetragonal (P4₂/nmc), (101)", "note": "It was cut through a plane of cations, which left at least one face grooved or stepped, with its outer plane only partly filled. Its layers here are equal groups of cations in order of their heights as cut, and one may span two planes. It lies on another cut of the crystal than the one that breaks the fewest bonds, on which it ended higher or left its phase. Like films may lie on either cut, and a difference between them can be mainly due to that. The bare film that its change counts from lies on another cut of the crystal, so that change includes rearranging the film from one cut to the other.", "r²SCAN+rVV10": 8.94, "one-shot HSE06": 9.66}], "agreement": {"margin": 0.05, "one-shot HSE06 against r²SCAN+rVV10": {"on_each_member's_sign": {"agree": 3, "disagree": 0}, "on_each_pair's_order": {"agree": 3, "disagree": 0}, "mean_difference": 0.727, "mean_absolute_difference_as_percent_of_the_mean_size": 7.9, "mean_absolute_difference_in_changes_between_members_as_percent_of_their_mean_size": 1.7}}}, {"quantity": "the energy of the change from the bare film, against free HF and H2O at 0 K, in eV for each (O replaced by 2 F)", "methods_and_checks": ["Single points, in VASP unless another code is named, on r²SCAN+rVV10 structures that the learned potential PET-MAD searched, at 0 K with static nuclei. One-shot HSE06 is HSE06's energy and levels on r²SCAN+rVV10's orbitals, without self-consistency. It hasn't been checked against measurements. A search with twice the effort, from another seed, found a lower form, by over 0.02 J/m², in 3 of 34 films with an ending or moved ions that keep their phase. The largest gain was 0.09 J/m², or 8% of their mean surface energy. The records give the forms so found, but a film with no such start may have missed as much."], "members": [{"member": "monoclinic (P2₁/c), (-111)", "r²SCAN+rVV10": -1.755, "r²SCAN": -1.674, "PBEsol": -1.458, "LDA": -1.769, "one-shot HSE06": -1.441}, {"member": "monoclinic (P2₁/c), (111)", "note": "It was cut through a plane of cations, which left at least one face grooved or stepped, with its outer plane only partly filled. Its layers here are equal groups of cations in order of their heights as cut, and one may span two planes. It lies on another cut of the crystal than the one that breaks the fewest bonds, on which it ended higher or left its phase. Like films may lie on either cut, and a difference between them can be mainly due to that. The bare film that its change counts from lies on another cut of the crystal, so that change includes rearranging the film from one cut to the other. Its cut leaves two unlike faces.", "r²SCAN+rVV10": -1.886, "r²SCAN": -1.848, "PBEsol": -1.633, "LDA": -1.856, "one-shot HSE06": -1.69}, {"member": "polar orthorhombic (Pca2₁), (111)", "note": "Its faces have over 11 μC/cm² of uncancelled charge.", "r²SCAN+rVV10": -1.881, "r²SCAN": -1.831, "PBEsol": -1.613, "LDA": -1.868, "one-shot HSE06": -1.652}, {"member": "tetragonal (P4₂/nmc), (101)", "note": "It was cut through a plane of cations, which left at least one face grooved or stepped, with its outer plane only partly filled. Its layers here are equal groups of cations in order of their heights as cut, and one may span two planes. It lies on another cut of the crystal than the one that breaks the fewest bonds, on which it ended higher or left its phase. Like films may lie on either cut, and a difference between them can be mainly due to that. The bare film that its change counts from lies on another cut of the crystal, so that change includes rearranging the film from one cut to the other.", "r²SCAN+rVV10": -1.848, "r²SCAN": -1.825, "PBEsol": -1.629, "LDA": -1.833, "one-shot HSE06": -1.702}], "agreement": {"margin": 0.03, "all methods": {"on_each_member's_sign": {"agree": 4, "disagree": 0}, "on_each_pair's_order": {"agree": 3, "disagree": 1, "too_close_to_tell": 2}}, "r²SCAN against r²SCAN+rVV10": {"on_each_member's_sign": {"agree": 4, "disagree": 0}, "on_each_pair's_order": {"agree": 3, "disagree": 0, "too_close_to_tell": 3}, "mean_difference": 0.048, "mean_absolute_difference_as_percent_of_the_mean_size": 2.6, "mean_absolute_difference_in_changes_between_members_as_percent_of_their_mean_size": 43.7}, "PBEsol against r²SCAN+rVV10": {"on_each_member's_sign": {"agree": 4, "disagree": 0}, "on_each_pair's_order": {"agree": 3, "disagree": 0, "too_close_to_tell": 3}, "mean_difference": 0.259, "mean_absolute_difference_as_percent_of_the_mean_size": 14.1, "mean_absolute_difference_in_changes_between_members_as_percent_of_their_mean_size": 58.5}, "LDA against r²SCAN+rVV10": {"on_each_member's_sign": {"agree": 4, "disagree": 0}, "on_each_pair's_order": {"agree": 4, "disagree": 0, "too_close_to_tell": 2}, "mean_difference": 0.011, "mean_absolute_difference_as_percent_of_the_mean_size": 1.0, "mean_absolute_difference_in_changes_between_members_as_percent_of_their_mean_size": 31.5}, "one-shot HSE06 against r²SCAN+rVV10": {"on_each_member's_sign": {"agree": 4, "disagree": 0}, "on_each_pair's_order": {"agree": 3, "disagree": 1, "too_close_to_tell": 2}, "mean_difference": 0.221, "mean_absolute_difference_as_percent_of_the_mean_size": 12.0, "mean_absolute_difference_in_changes_between_members_as_percent_of_their_mean_size": 126.1}}}, {"quantity": "the mean surface stress, in N/m", "methods_and_checks": ["Single points, in VASP unless another code is named, on r²SCAN+rVV10 structures that the learned potential PET-MAD searched, at 0 K with static nuclei. One-shot HSE06 is HSE06's energy and levels on r²SCAN+rVV10's orbitals, without self-consistency. It hasn't been checked against measurements. A search with twice the effort, from another seed, found a lower form, by over 0.02 J/m², in 3 of 34 films with an ending or moved ions that keep their phase. The largest gain was 0.09 J/m², or 8% of their mean surface energy. The records give the forms so found, but a film with no such start may have missed as much."], "members": [{"member": "monoclinic (P2₁/c), (-111)", "r²SCAN+rVV10": -0.86}, {"member": "monoclinic (P2₁/c), (111)", "note": "It was cut through a plane of cations, which left at least one face grooved or stepped, with its outer plane only partly filled. Its layers here are equal groups of cations in order of their heights as cut, and one may span two planes. It lies on another cut of the crystal than the one that breaks the fewest bonds, on which it ended higher or left its phase. Like films may lie on either cut, and a difference between them can be mainly due to that. The bare film that its change counts from lies on another cut of the crystal, so that change includes rearranging the film from one cut to the other. Its cut leaves two unlike faces.", "r²SCAN+rVV10": 1.25}, {"member": "polar orthorhombic (Pca2₁), (111)", "note": "Its faces have over 11 μC/cm² of uncancelled charge."}, {"member": "tetragonal (P4₂/nmc), (101)", "note": "It was cut through a plane of cations, which left at least one face grooved or stepped, with its outer plane only partly filled. Its layers here are equal groups of cations in order of their heights as cut, and one may span two planes. It lies on another cut of the crystal than the one that breaks the fewest bonds, on which it ended higher or left its phase. Like films may lie on either cut, and a difference between them can be mainly due to that. The bare film that its change counts from lies on another cut of the crystal, so that change includes rearranging the film from one cut to the other.", "r²SCAN+rVV10": -0.96}]}]}